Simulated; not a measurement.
{"formula": "VFe14Ga", "space_group": "Cmmm", "property": "Bader charges", "method": {"name": "r²SCAN, with Bader's analysis of the density", "program": "our DFT code", "known_error": "In our tests on over 100 crystals, our DFT code's and VASP's mean charges of an element differed by 0.01 e in the median, and by about 0.3 e at most, in perchlorates, where our DFT code's match a calculation with all the electrons."}, "notes": ["Sites are numbered by element in the order of the structure's list, and are given only where an element's atoms differ by 0.05 e or more.", "A Bader charge is not an oxidation state: in a salt it's usually smaller, and in an alloy it also counts how the atoms share the space.", "Our own script averages the atoms' charges, and gives any maximum of the density on a bond between two like atoms of a non-metal or metalloid to those atoms.", "Electrons between the atoms, as in an electride, count as an atom's unless the density has a maximum there.", "The remaining notes are on the crystal's structure and ground state.", "r²SCAN puts the magnetic metals Cr, Fe and Co too low in energy beside many of their compounds, so one that has been made can seem unstable, most of all where that element is among its competing phases.", "r²SCAN can give a metal moments that are too large, or that the real one lacks, and can choose the wrong order."], "values": {"mean_charges_e": {"V": 0.84, "Fe": -0.05, "Ga": -0.21}, "charges_of_unlike_sites_e": {"Fe1": 0.01, "Fe2": -0.01, "Fe3": -0.17, "Fe4": 0.02, "Fe5": -0.01, "Fe6": -0.07}, "mean_basin_volumes_Å3": {"V": 10.3, "Fe": 11.9, "Ga": 13.3}}, "structure": {"cell": {"a": 5.825, "b": 8.094, "c": 8.091}, "sites": [["V", "2a", 0, 0, 0], ["Fe", "2c", 0.5, 0, 0.5], ["Fe", "2d", 0, 0, 0.5], ["Fe", "4e", 0.25, 0.25, 0], ["Fe", "4f", 0.25, 0.25, 0.5], ["Fe", "8n", 0, 0.2524, 0.2501], ["Fe", "8o", 0.2464, 0, 0.2543], ["Ga", "2b", 0.5, 0, 0]], "relaxed_in": "r²SCAN", "starting_structure": "a calculated one from the Alexandria database"}, "ground_state": {"method": "r²SCAN", "program": "our DFT code", "energy_above_hull_meV_per_atom": 11, "magnetic_order": "ferrimagnetic"}, "run_times": {"this_property": ["Our DFT code, r²SCAN single point with Bader charges (16 atoms, 1,152 k-points, spin-polarised): 3.0 min on 16 vCPUs (AMD EPYC)."]}}